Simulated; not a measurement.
{"material": "amorphous Zr₀.₈Y₀.₂O₁.₆₃N₀.₁₈ on GaN", "family": "amorphous insulators on GaN and silicon carbide", "design": {"channel": "GaN", "host": "Zr", "guest": "Y", "share": 0.2, "nitrogen": 0.1}, "what": "one periodic stack of amorphous Zr₀.₈Y₀.₂O₁.₆₃N₀.₁₈ and GaN(0001), with two interfaces", "formula": "Ga120Y8Zr32H18N128O73", "method": "Quenched from the melt with the learned potential PET-MAD, and partly relaxed in r²SCAN with the channel's inner planes held. The barriers use this stack's line-up, HSE06 edges for the channel, and dielectric-dependent PBE0 edges for the vibrating glass. The channel is two mirrored halves, whose backs are capped with hydrogen and face each other across a gap.", "check_against_measurements": {"summary": "Barriers for holes were compared with 18 photoemission values from three groups, mostly of simple oxides on GaN. A change of insulator within one group's values was 0.63 eV off, against 1.03 eV for predicting no change, but among the metal oxides alone it was hardly better than predicting no change. Barriers for electrons failed the same check (1.6 eV off, no better than no change), and oxynitrides, the interface's own dipole and the other properties are unchecked.", "properties": {"barrier for holes": {"bar": "missed, with an error in a change of 0.63 eV, where 0.5 was allowed and predicting no change gives 1.03", "least_change_taken_as_resolved": "0.65 eV"}}, "failed": {"barrier for electrons": "an error in a change of 1.63 eV, against a bar of 0.50 and 1.60 for predicting no change"}}, "known_limit": "Against 12 measured cases on GaN and SiC, ten of this method's conduction edges were within about 0.8 eV, as often high as low. MgO's was about 3 eV too low, and that of an oxide of Al and Ti 1.5 eV too high. So a change in the barrier for electrons between insulators was no better than predicting none.", "caveats": ["By our own rule, a cell is partly crystallised if its cations' strongest Bragg peak is over half a perfect crystal's. Glassy ones have 0.15 to 0.4 of it, and some lie between.", "The hybrid's gaps of these glasses can miss those of real films by about 2 eV either way. Silica's is 9.9 eV against a measured 8.9 (Afanas'ev and Stesmans, 2000), and MgO's barriers on GaN are 2.3 eV for holes and 0.1 for electrons, against a measured 1.2 and 2.8 (Supardan and colleagues, 2019)."], "against_photoemission": "This very pair wasn't compared. In the check's ZrO₂ on GaN, the insulator's conduction edge over the channel's valence edge is 0.32 eV below one group's measured value, and the barrier for holes is 0.75 eV above one group's measured value. Nitrogen moves the valence edge, and this design may miss by another amount.", "quench_ps": 13.8, "partly_crystallised": false, "strongest_bragg_peak_of_the_cations": 0.43, "barriers_ev": {"electrons": 1.071, "holes": 0.541}, "r2scan_gap_at_one_k_point_ev": 2.322, "largest_force_left_ev_angstrom": 0.145, "structure_from_learned_potential": {"lattice_angstrom": [[9.567, 5.524, 0.0], [-9.567, 5.524, 0.0], [0.0, 0.0, 47.285]], "sites_fractional": [["Ga", 0.002, 0.4996, 0.5923], ["Ga", 0.1669, 0.8306, 0.5917], ["Ga", 0.9964, 0.9975, 0.5916], ["Ga", 0.1668, 0.3324, 0.5964], ["Ga", 0.3297, 0.6655, 0.5967], ["Ga", 0.3234, 0.1563, 0.5943], ["Ga", 0.4984, 0.4994, 0.5861], ["Ga", 0.6592, 0.8281, 0.5917], ["Ga", 0.5005, 0.9986, 0.5938], ["Ga", 0.6657, 0.3317, 0.5944], ["Ga", 0.8349, 0.6681, 0.5943], ["Ga", 0.8347, 0.1679, 0.5917], ["N", 0.1669, 0.6645, 0.5793], ["N", 0.334, 0.9987, 0.5795], ["N", 0.1643, 0.166, 0.58], ["N", 0.3311, 0.4996, 0.5805], ["N", 0.4936, 0.8284, 0.5794], ["N", 0.4952, 0.328, 0.5817], ["N", 0.6672, 0.6637, 0.5786], ["N", 0.8284, 0.9969, 0.5796], ["N", 0.6668, 0.168, 0.5798], ["N", 0.8313, 0.499, 0.5807], ["N", 0.9997, 0.8325, 0.5791], ["N", 0.004, 0.334, 0.5793], ["Ga", 0.1674, 0.6665, 0.5384], ["Ga", 0.3337, 0.9996, 0.5384], ["Ga", 0.1666, 0.1673, 0.5388], ["Ga", 0.3306, 0.5004, 0.5384], ["Ga", 0.4983, 0.8324, 0.5387], ["Ga", 0.4995, 0.3306, 0.5382], ["Ga", 0.6686, 0.6679, 0.5373], ["Ga", 0.8328, 0.9998, 0.5382], ["Ga", 0.6664, 0.1664, 0.5385], ["Ga", 0.8332, 0.5001, 0.5389], ["Ga", 0.0002, 0.8331, 0.5382], ["Ga", 0.0012, 0.3337, 0.5384], ["N", 0.0, 0.5, 0.5249], ["N", 0.1667, 0.8333, 0.5249], ["N", 0.0, 0.0, 0.5249], ["N", 0.1667, 0.3333, 0.5249], ["N", 0.3333, 0.6667, 0.5249], ["N", 0.3333, 0.1667, 0.5249], ["N", 0.5, 0.5, 0.5249], ["N", 0.6667, 0.8333, 0.5249], ["N", 0.5, 0.0, 0.5249], ["N", 0.6667, 0.3333, 0.5249], ["N", 0.8333, 0.6667, 0.5249], ["N", 0.8333, 0.1667, 0.5249], ["Ga", 0.0, 0.5, 0.4835], ["Ga", 0.1667, 0.8333, 0.4835], ["Ga", 0.0, 0.0, 0.4835], ["Ga", 0.1667, 0.3333, 0.4835], ["Ga", 0.3333, 0.6667, 0.4835], ["Ga", 0.3333, 0.1667, 0.4835], ["Ga", 0.5, 0.5, 0.4835], ["Ga", 0.6667, 0.8333, 0.4835], ["Ga", 0.5, 0.0, 0.4835], ["Ga", 0.6667, 0.3333, 0.4835], ["Ga", 0.8333, 0.6667, 0.4835], ["Ga", 0.8333, 0.1667, 0.4835], ["N", 0.1667, 0.6667, 0.47], ["N", 0.3333, 1.0, 0.47], ["N", 0.1667, 0.1667, 0.47], ["N", 0.3333, 0.5, 0.47], ["N", 0.5, 0.8333, 0.47], ["N", 0.5, 0.3333, 0.47], ["N", 0.6667, 0.6667, 0.47], ["N", 0.8333, 1.0, 0.47], ["N", 0.6667, 0.1667, 0.47], ["N", 0.8333, 0.5, 0.47], ["N", 0.0, 0.8333, 0.47], ["N", 1.0, 0.3333, 0.47], ["Ga", 0.1667, 0.6667, 0.4286], ["Ga", 0.3333, 1.0, 0.4286], ["Ga", 0.1667, 0.1667, 0.4286], ["Ga", 0.3333, 0.5, 0.4286], ["Ga", 0.5, 0.8333, 0.4286], ["Ga", 0.5, 0.3333, 0.4286], ["Ga", 0.6667, 0.6667, 0.4286], ["Ga", 0.8333, 1.0, 0.4286], ["Ga", 0.6667, 0.1667, 0.4286], ["Ga", 0.8333, 0.5, 0.4286], ["Ga", 0.0, 0.8333, 0.4286], ["Ga", 1.0, 0.3333, 0.4286], ["N", 0.0, 0.5, 0.4151], ["N", 0.1667, 0.8333, 0.4151], ["N", 0.0, 0.0, 0.4151], ["N", 0.1667, 0.3333, 0.4151], ["N", 0.3333, 0.6667, 0.4151], ["N", 0.3333, 0.1667, 0.4151], ["N", 0.5, 0.5, 0.4151], ["N", 0.6667, 0.8333, 0.4151], ["N", 0.5, 0.0, 0.4151], ["N", 0.6667, 0.3333, 0.4151], ["N", 0.8333, 0.6667, 0.4151], ["N", 0.8333, 0.1667, 0.4151], ["Ga", 0.0, 0.5, 0.3737], ["Ga", 0.1667, 0.8333, 0.3737], ["Ga", 0.0, 0.0, 0.3737], ["Ga", 0.1667, 0.3333, 0.3737], ["Ga", 0.3333, 0.6667, 0.3737], ["Ga", 0.3333, 0.1667, 0.3737], ["Ga", 0.5, 0.5, 0.3737], ["Ga", 0.6667, 0.8333, 0.3737], ["Ga", 0.5, 0.0, 0.3737], ["Ga", 0.6667, 0.3333, 0.3737], ["Ga", 0.8333, 0.6667, 0.3737], ["Ga", 0.8333, 0.1667, 0.3737], ["N", 0.1667, 0.6667, 0.3601], ["N", 0.3333, 1.0, 0.3601], ["N", 0.1667, 0.1667, 0.3601], ["N", 0.3333, 0.5, 0.3601], ["N", 0.5, 0.8333, 0.3601], ["N", 0.5, 0.3333, 0.3601], ["N", 0.6667, 0.6667, 0.3601], ["N", 0.8333, 1.0, 0.3601], ["N", 0.6667, 0.1667, 0.3601], ["N", 0.8333, 0.5, 0.3601], ["N", 0.0, 0.8333, 0.3601], ["N", 1.0, 0.3333, 0.3601], ["H", 0.3333, 1.0, 0.3386], ["H", 0.1667, 0.1667, 0.3386], ["H", 0.3333, 0.5, 0.3386], ["H", 0.5, 0.8333, 0.3386], ["H", 0.6667, 0.6667, 0.3386], ["H", 0.6667, 0.1667, 0.3386], ["H", 0.8333, 0.5, 0.3386], ["H", 0.0, 0.8333, 0.3386], ["H", 1.0, 0.3333, 0.3386], ["Ga", 0.0035, 0.5037, 0.0026], ["Ga", 0.166, 0.8311, 0.0004], ["Ga", 0.002, 0.0004, 0.9995], ["Ga", 0.1745, 0.3346, 0.0017], ["Ga", 0.3366, 0.6685, 0.0001], ["Ga", 0.3376, 0.1667, 0.9996], ["Ga", 0.5034, 0.5018, 0.9999], ["Ga", 0.6697, 0.8349, 0.9989], ["Ga", 0.5035, 0.0013, 0.9996], ["Ga", 0.6729, 0.3364, 0.9996], ["Ga", 0.835, 0.6712, 0.0001], ["Ga", 0.8353, 0.1652, 0.001], ["N", 0.1711, 0.6669, 0.0146], ["N", 0.3368, 0.0012, 0.0132], ["N", 0.1709, 0.1662, 0.0133], ["N", 0.3375, 0.5014, 0.014], ["N", 0.5038, 0.8359, 0.013], ["N", 0.504, 0.3341, 0.0128], ["N", 0.6663, 0.6681, 0.0135], ["N", 0.8363, 0.0007, 0.0138], ["N", 0.6701, 0.1688, 0.0133], ["N", 0.835, 0.502, 0.014], ["N", 0.0022, 0.8366, 0.014], ["N", 0.0043, 0.3331, 0.0133], ["Ga", 0.1679, 0.6672, 0.0554], ["Ga", 0.3339, 0.0002, 0.0546], ["Ga", 0.1671, 0.1659, 0.0549], ["Ga", 0.3343, 0.5006, 0.0551], ["Ga", 0.5009, 0.8339, 0.0544], ["Ga", 0.5005, 0.3334, 0.0545], ["Ga", 0.6666, 0.6671, 0.0546], ["Ga", 0.8337, 0.9996, 0.0548], ["Ga", 0.6668, 0.167, 0.0548], ["Ga", 0.833, 0.5003, 0.0551], ["Ga", 0.0004, 0.834, 0.0549], ["Ga", 0.0005, 0.3329, 0.0551], ["N", 0.0, 0.5, 0.0685], ["N", 0.1667, 0.8333, 0.0685], ["N", 0.0, 0.0, 0.0685], ["N", 0.1667, 0.3333, 0.0685], ["N", 0.3333, 0.6667, 0.0685], ["N", 0.3333, 0.1667, 0.0685], ["N", 0.5, 0.5, 0.0685], ["N", 0.6667, 0.8333, 0.0685], ["N", 0.5, 0.0, 0.0685], ["N", 0.6667, 0.3333, 0.0685], ["N", 0.8333, 0.6667, 0.0685], ["N", 0.8333, 0.1667, 0.0685], ["Ga", 0.0, 0.5, 0.1099], ["Ga", 0.1667, 0.8333, 0.1099], ["Ga", 0.0, 0.0, 0.1099], ["Ga", 0.1667, 0.3333, 0.1099], ["Ga", 0.3333, 0.6667, 0.1099], ["Ga", 0.3333, 0.1667, 0.1099], ["Ga", 0.5, 0.5, 0.1099], ["Ga", 0.6667, 0.8333, 0.1099], ["Ga", 0.5, 0.0, 0.1099], ["Ga", 0.6667, 0.3333, 0.1099], ["Ga", 0.8333, 0.6667, 0.1099], ["Ga", 0.8333, 0.1667, 0.1099], ["N", 0.1667, 0.6667, 0.1234], ["N", 0.3333, 1.0, 0.1234], ["N", 0.1667, 0.1667, 0.1234], ["N", 0.3333, 0.5, 0.1234], ["N", 0.5, 0.8333, 0.1234], ["N", 0.5, 0.3333, 0.1234], ["N", 0.6667, 0.6667, 0.1234], ["N", 0.8333, 1.0, 0.1234], ["N", 0.6667, 0.1667, 0.1234], ["N", 0.8333, 0.5, 0.1234], ["N", 0.0, 0.8333, 0.1234], ["N", 1.0, 0.3333, 0.1234], ["Ga", 0.1667, 0.6667, 0.1648], ["Ga", 0.3333, 1.0, 0.1648], ["Ga", 0.1667, 0.1667, 0.1648], ["Ga", 0.3333, 0.5, 0.1648], ["Ga", 0.5, 0.8333, 0.1648], ["Ga", 0.5, 0.3333, 0.1648], ["Ga", 0.6667, 0.6667, 0.1648], ["Ga", 0.8333, 1.0, 0.1648], ["Ga", 0.6667, 0.1667, 0.1648], ["Ga", 0.8333, 0.5, 0.1648], ["Ga", 0.0, 0.8333, 0.1648], ["Ga", 1.0, 0.3333, 0.1648], ["N", 0.0, 0.5, 0.1783], ["N", 0.1667, 0.8333, 0.1783], ["N", 0.0, 0.0, 0.1783], ["N", 0.1667, 0.3333, 0.1783], ["N", 0.3333, 0.6667, 0.1783], ["N", 0.3333, 0.1667, 0.1783], ["N", 0.5, 0.5, 0.1783], ["N", 0.6667, 0.8333, 0.1783], ["N", 0.5, 0.0, 0.1783], ["N", 0.6667, 0.3333, 0.1783], ["N", 0.8333, 0.6667, 0.1783], ["N", 0.8333, 0.1667, 0.1783], ["Ga", 0.0, 0.5, 0.2197], ["Ga", 0.1667, 0.8333, 0.2197], ["Ga", 0.0, 0.0, 0.2197], ["Ga", 0.1667, 0.3333, 0.2197], ["Ga", 0.3333, 0.6667, 0.2197], ["Ga", 0.3333, 0.1667, 0.2197], ["Ga", 0.5, 0.5, 0.2197], ["Ga", 0.6667, 0.8333, 0.2197], ["Ga", 0.5, 0.0, 0.2197], ["Ga", 0.6667, 0.3333, 0.2197], ["Ga", 0.8333, 0.6667, 0.2197], ["Ga", 0.8333, 0.1667, 0.2197], ["N", 0.1667, 0.6667, 0.2332], ["N", 0.3333, 1.0, 0.2332], ["N", 0.1667, 0.1667, 0.2332], ["N", 0.3333, 0.5, 0.2332], ["N", 0.5, 0.8333, 0.2332], ["N", 0.5, 0.3333, 0.2332], ["N", 0.6667, 0.6667, 0.2332], ["N", 0.8333, 1.0, 0.2332], ["N", 0.6667, 0.1667, 0.2332], ["N", 0.8333, 0.5, 0.2332], ["N", 0.0, 0.8333, 0.2332], ["N", 1.0, 0.3333, 0.2332], ["H", 0.3333, 1.0, 0.2548], ["H", 0.1667, 0.1667, 0.2548], ["H", 0.3333, 0.5, 0.2548], ["H", 0.5, 0.8333, 0.2548], ["H", 0.6667, 0.6667, 0.2548], ["H", 0.6667, 0.1667, 0.2548], ["H", 0.8333, 0.5, 0.2548], ["H", 0.0, 0.8333, 0.2548], ["H", 1.0, 0.3333, 0.2548], ["O", 0.3746, 0.5185, 0.7407], ["O", 0.1561, 0.8202, 0.6308], ["Zr", 0.6822, 0.2127, 0.8178], ["O", 0.0743, 0.1504, 0.7918], ["N", 0.9909, 0.0017, 0.683], ["Zr", 0.0238, 0.3946, 0.7106], ["Zr", 0.3245, 0.9446, 0.8373], ["O", 0.9967, 0.4919, 0.9634], ["O", 0.8338, 0.699, 0.6321], ["O", 0.3015, 0.1221, 0.633], ["Zr", 0.0196, 0.3491, 0.9427], ["N", 0.4722, 0.1531, 0.8234], ["O", 0.5465, 0.504, 0.8558], ["O", 0.6802, 0.5025, 0.91], ["Zr", 0.0114, 0.1803, 0.6576], ["Zr", 0.0564, 0.8588, 0.8834], ["Y", 0.318, 0.1468, 0.7863], ["Zr", 0.4911, 0.8375, 0.6567], ["O", 0.8401, 0.1733, 0.9608], ["O", 0.5166, 0.9942, 0.6316], ["N", 0.3158, 0.6582, 0.6368], ["O", 0.4781, 0.9117, 0.8483], ["N", 0.8911, 0.2378, 0.6851], ["O", 0.3396, 0.1706, 0.9591], ["O", 0.6782, 0.48, 0.7222], ["O", 0.9578, 0.3155, 0.8035], ["Zr", 0.9516, 0.4557, 0.7748], ["O", 0.0631, 0.7818, 0.6826], ["Zr", 0.9413, 0.5769, 0.8403], ["O", 0.7152, 0.056, 0.7945], ["O", 0.0747, 0.255, 0.8573], ["O", 0.566, 0.1939, 0.6974], ["Zr", 0.8389, 0.3425, 0.6534], ["O", 0.0209, 0.3288, 0.7516], ["Zr", 0.1378, 0.9599, 0.657], ["O", 0.9868, 0.9949, 0.6315], ["O", 0.1477, 0.7569, 0.8546], ["O", 0.6776, 0.3378, 0.9592], ["O", 0.186, 0.5431, 0.6883], ["O", 0.8766, 0.6968, 0.8602], ["O", 0.9392, 0.5081, 0.6823], ["Zr", 0.1202, 0.1001, 0.7148], ["O", 0.0653, 0.7147, 0.9066], ["Zr", 0.383, 0.548, 0.9339], ["Y", 0.4704, 0.2526, 0.6637], ["Zr", 0.5272, 0.3473, 0.9341], ["O", 0.7008, 0.8598, 0.9608], ["O", 0.2392, 0.0301, 0.8619], ["O", 0.1663, 0.0055, 0.914], ["O", 0.3597, 0.8168, 0.9039], ["Zr", 0.9147, 0.2486, 0.8788], ["O", 0.5087, 0.7358, 0.7881], ["O", 0.8657, 0.1985, 0.6304], ["Zr", 0.7785, 0.0156, 0.7117], ["Zr", 0.6595, 0.2891, 0.7358], ["O", 0.3527, 0.3355, 0.9129], ["O", 0.2723, 0.0866, 0.6889], ["O", 0.3385, 0.8484, 0.6805], ["Zr", 0.5436, 0.8566, 0.8834], ["O", 0.7648, 0.1745, 0.8522], ["O", 0.7731, 0.7128, 0.6918], ["O", 0.1845, 0.3372, 0.9609], ["O", 0.5178, 0.0205, 0.9602], ["Zr", 0.3108, 0.4883, 0.6657], ["Zr", 0.6875, 0.6542, 0.8819], ["Y", 0.3173, 0.9463, 0.935], ["Zr", 0.1953, 0.6361, 0.8853], ["O", 0.4802, 0.6724, 0.6808], ["O", 0.1992, 0.9955, 0.7442], ["N", 0.6989, 0.1029, 0.7377], ["O", 0.2206, 0.9261, 0.8002], ["O", 0.8355, 0.6758, 0.9624], ["O", 0.521, 0.1805, 0.913], ["O", 0.008, 0.1799, 0.9151], ["Zr", 0.9072, 0.1491, 0.7736], ["O", 0.2585, 0.5144, 0.8042], ["O", 0.6369, 0.794, 0.6297], ["O", 0.4476, 0.4227, 0.6776], ["O", 0.4912, 0.4831, 0.9601], ["O", 0.1811, 0.4934, 0.9156], ["O", 0.7398, 0.3229, 0.7781], ["Zr", 0.1421, 0.3136, 0.819], ["O", 0.7634, 0.4108, 0.8325], ["O", 0.8641, 0.3317, 0.9147], ["O", 0.1495, 0.2837, 0.6964], ["N", 0.3681, 0.8484, 0.7546], ["Y", 0.8872, 0.5699, 0.9353], ["O", 0.3229, 0.304, 0.8199], ["Zr", 0.1526, 0.7998, 0.7654], ["O", 0.6423, 0.7818, 0.8574], ["Y", 0.5611, 0.5981, 0.7137], ["O", 0.0104, 0.0316, 0.9602], ["O", 0.3445, 0.6345, 0.8635], ["O", 0.9992, 0.5014, 0.6317], ["Y", 0.4177, 0.2713, 0.8563], ["O", 0.0122, 0.6296, 0.7996], ["Zr", 0.1796, 0.169, 0.9343], ["Zr", 0.6723, 0.1527, 0.9334], ["O", 0.36, 0.6574, 0.962], ["O", 0.974, 0.7261, 0.7434], ["O", 0.0088, 0.4713, 0.8658], ["Zr", 0.7971, 0.8226, 0.6561], ["O", 0.4692, 0.1917, 0.7527], ["O", 0.6643, 0.327, 0.6348], ["O", 0.1714, 0.8175, 0.963], ["O", 0.8709, 0.8438, 0.9024], ["Y", 0.4705, 0.627, 0.8302], ["Zr", 0.3231, 0.6177, 0.7661], ["Zr", 0.8824, 0.6241, 0.7092], ["O", 0.8834, 0.4409, 0.7326], ["Y", 0.3815, 0.0019, 0.7169], ["O", 0.5429, 0.6825, 0.9082], ["Zr", 0.1474, 0.6725, 0.661], ["Zr", 0.5765, 0.9193, 0.7638], ["N", 0.7075, 0.0237, 0.9067], ["Zr", 0.8344, 0.9632, 0.9322], ["O", 0.7018, 0.9388, 0.6738], ["O", 0.9459, 0.0578, 0.7389], ["O", 0.136, 0.6039, 0.7545], ["O", 0.6455, 0.8339, 0.7338], ["N", 0.18, 0.3308, 0.6363]]}, "structure_after_r2scan": {"lattice_angstrom": [[9.567, 5.524, 0.0], [-9.567, 5.524, 0.0], [0.0, 0.0, 47.285]], "sites_fractional": [["Ga", 0.9998, 0.4984, 0.5926], ["Ga", 0.1651, 0.8298, 0.592], ["Ga", 0.9944, 0.9966, 0.592], ["Ga", 0.1641, 0.3305, 0.5968], ["Ga", 0.3273, 0.6642, 0.597], ["Ga", 0.3211, 0.1547, 0.5944], ["Ga", 0.4977, 0.4997, 0.5865], ["Ga", 0.6573, 0.8272, 0.592], ["Ga", 0.499, 0.9977, 0.5939], ["Ga", 0.6635, 0.3308, 0.5946], ["Ga", 0.8332, 0.6676, 0.5946], ["Ga", 0.8329, 0.167, 0.5919], ["N", 0.1647, 0.6637, 0.5795], ["N", 0.3322, 0.9974, 0.5795], ["N", 0.1623, 0.1649, 0.58], ["N", 0.3294, 0.4983, 0.5807], ["N", 0.4921, 0.8278, 0.5794], ["N", 0.4935, 0.3273, 0.5817], ["N", 0.6663, 0.6637, 0.5786], ["N", 0.8269, 0.9962, 0.5797], ["N", 0.6653, 0.1675, 0.5799], ["N", 0.8293, 0.4984, 0.5808], ["N", 0.9983, 0.832, 0.5793], ["N", 0.0021, 0.3333, 0.5794], ["Ga", 0.1671, 0.6664, 0.5386], ["Ga", 0.3335, 0.9994, 0.5386], ["Ga", 0.1663, 0.1672, 0.5389], ["Ga", 0.3302, 0.5002, 0.5387], ["Ga", 0.4979, 0.8323, 0.5388], ["Ga", 0.4992, 0.3306, 0.5385], ["Ga", 0.6686, 0.6679, 0.5375], ["Ga", 0.8326, 0.9998, 0.5383], ["Ga", 0.6663, 0.1664, 0.5387], ["Ga", 0.8331, 0.5001, 0.5392], ["Ga", 0.0, 0.8331, 0.5384], ["Ga", 0.0011, 0.3337, 0.5386], ["N", 0.0, 0.5, 0.5249], ["N", 0.1667, 0.8333, 0.5249], ["N", 0.0, 0.0, 0.5249], ["N", 0.1667, 0.3333, 0.5249], ["N", 0.3333, 0.6667, 0.5249], ["N", 0.3333, 0.1667, 0.5249], ["N", 0.5, 0.5, 0.5249], ["N", 0.6667, 0.8333, 0.5249], ["N", 0.5, 0.0, 0.5249], ["N", 0.6667, 0.3333, 0.5249], ["N", 0.8333, 0.6667, 0.5249], ["N", 0.8333, 0.1667, 0.5249], ["Ga", 0.0, 0.5, 0.4835], ["Ga", 0.1667, 0.8333, 0.4835], ["Ga", 0.0, 0.0, 0.4835], ["Ga", 0.1667, 0.3333, 0.4835], ["Ga", 0.3333, 0.6667, 0.4835], ["Ga", 0.3333, 0.1667, 0.4835], ["Ga", 0.5, 0.5, 0.4835], ["Ga", 0.6667, 0.8333, 0.4835], ["Ga", 0.5, 0.0, 0.4835], ["Ga", 0.6667, 0.3333, 0.4835], ["Ga", 0.8333, 0.6667, 0.4835], ["Ga", 0.8333, 0.1667, 0.4835], ["N", 0.1667, 0.6667, 0.47], ["N", 0.3333, 1.0, 0.47], ["N", 0.1667, 0.1667, 0.47], ["N", 0.3333, 0.5, 0.47], ["N", 0.5, 0.8333, 0.47], ["N", 0.5, 0.3333, 0.47], ["N", 0.6667, 0.6667, 0.47], ["N", 0.8333, 1.0, 0.47], ["N", 0.6667, 0.1667, 0.47], ["N", 0.8333, 0.5, 0.47], ["N", 0.0, 0.8333, 0.47], ["N", 1.0, 0.3333, 0.47], ["Ga", 0.1667, 0.6667, 0.4286], ["Ga", 0.3333, 1.0, 0.4286], ["Ga", 0.1667, 0.1667, 0.4286], ["Ga", 0.3333, 0.5, 0.4286], ["Ga", 0.5, 0.8333, 0.4286], ["Ga", 0.5, 0.3333, 0.4286], ["Ga", 0.6667, 0.6667, 0.4286], ["Ga", 0.8333, 1.0, 0.4286], ["Ga", 0.6667, 0.1667, 0.4286], ["Ga", 0.8333, 0.5, 0.4286], ["Ga", 0.0, 0.8333, 0.4286], ["Ga", 1.0, 0.3333, 0.4286], ["N", 0.0, 0.5, 0.4151], ["N", 0.1667, 0.8333, 0.4151], ["N", 0.0, 0.0, 0.4151], ["N", 0.1667, 0.3333, 0.4151], ["N", 0.3333, 0.6667, 0.4151], ["N", 0.3333, 0.1667, 0.4151], ["N", 0.5, 0.5, 0.4151], ["N", 0.6667, 0.8333, 0.4151], ["N", 0.5, 0.0, 0.4151], ["N", 0.6667, 0.3333, 0.4151], ["N", 0.8333, 0.6667, 0.4151], ["N", 0.8333, 0.1667, 0.4151], ["Ga", 0.0, 0.5, 0.3737], ["Ga", 0.1667, 0.8333, 0.3737], ["Ga", 0.0, 0.0, 0.3737], ["Ga", 0.1667, 0.3333, 0.3737], ["Ga", 0.3333, 0.6667, 0.3737], ["Ga", 0.3333, 0.1667, 0.3737], ["Ga", 0.5, 0.5, 0.3737], ["Ga", 0.6667, 0.8333, 0.3737], ["Ga", 0.5, 0.0, 0.3737], ["Ga", 0.6667, 0.3333, 0.3737], ["Ga", 0.8333, 0.6667, 0.3737], ["Ga", 0.8333, 0.1667, 0.3737], ["N", 0.1667, 0.6667, 0.3601], ["N", 0.3333, 1.0, 0.3601], ["N", 0.1667, 0.1667, 0.3601], ["N", 0.3333, 0.5, 0.3601], ["N", 0.5, 0.8333, 0.3601], ["N", 0.5, 0.3333, 0.3601], ["N", 0.6667, 0.6667, 0.3601], ["N", 0.8333, 1.0, 0.3601], ["N", 0.6667, 0.1667, 0.3601], ["N", 0.8333, 0.5, 0.3601], ["N", 0.0, 0.8333, 0.3601], ["N", 1.0, 0.3333, 0.3601], ["H", 0.3333, 1.0, 0.3386], ["H", 0.1667, 0.1667, 0.3386], ["H", 0.3333, 0.5, 0.3386], ["H", 0.5, 0.8333, 0.3386], ["H", 0.6667, 0.6667, 0.3386], ["H", 0.6667, 0.1667, 0.3386], ["H", 0.8333, 0.5, 0.3386], ["H", 0.0, 0.8333, 0.3386], ["H", 1.0, 0.3333, 0.3386], ["Ga", 0.0029, 0.5056, 0.0024], ["Ga", 0.1668, 0.8334, 0.0004], ["Ga", 0.0016, 0.0021, 0.9994], ["Ga", 0.1739, 0.3364, 0.0015], ["Ga", 0.3365, 0.6698, 0.0002], ["Ga", 0.3369, 0.1679, 0.9995], ["Ga", 0.5029, 0.5033, 0.9998], ["Ga", 0.6695, 0.8362, 0.999], ["Ga", 0.5032, 0.0028, 0.9996], ["Ga", 0.6723, 0.338, 0.9996], ["Ga", 0.8351, 0.6724, 0.0001], ["Ga", 0.8348, 0.1664, 0.0008], ["N", 0.1708, 0.6684, 0.0145], ["N", 0.3372, 0.0033, 0.0134], ["N", 0.1707, 0.1681, 0.0132], ["N", 0.3373, 0.5026, 0.0141], ["N", 0.5036, 0.8374, 0.0131], ["N", 0.5036, 0.3355, 0.0127], ["N", 0.6661, 0.6692, 0.0135], ["N", 0.8363, 0.0023, 0.0138], ["N", 0.6702, 0.1705, 0.0133], ["N", 0.8348, 0.5033, 0.0141], ["N", 0.0024, 0.8383, 0.0139], ["N", 0.0038, 0.3347, 0.0132], ["Ga", 0.1678, 0.6673, 0.0552], ["Ga", 0.334, 0.0005, 0.0546], ["Ga", 0.1671, 0.1661, 0.0547], ["Ga", 0.3343, 0.5007, 0.055], ["Ga", 0.5009, 0.8341, 0.0544], ["Ga", 0.5004, 0.3336, 0.0544], ["Ga", 0.6665, 0.6672, 0.0546], ["Ga", 0.8337, 0.9998, 0.0548], ["Ga", 0.6668, 0.1671, 0.0547], ["Ga", 0.8329, 0.5005, 0.055], ["Ga", 0.0003, 0.8341, 0.0547], ["Ga", 0.0004, 0.3332, 0.0549], ["N", 0.0, 0.5, 0.0685], ["N", 0.1667, 0.8333, 0.0685], ["N", 0.0, 0.0, 0.0685], ["N", 0.1667, 0.3333, 0.0685], ["N", 0.3333, 0.6667, 0.0685], ["N", 0.3333, 0.1667, 0.0685], ["N", 0.5, 0.5, 0.0685], ["N", 0.6667, 0.8333, 0.0685], ["N", 0.5, 0.0, 0.0685], ["N", 0.6667, 0.3333, 0.0685], ["N", 0.8333, 0.6667, 0.0685], ["N", 0.8333, 0.1667, 0.0685], ["Ga", 0.0, 0.5, 0.1099], ["Ga", 0.1667, 0.8333, 0.1099], ["Ga", 0.0, 0.0, 0.1099], ["Ga", 0.1667, 0.3333, 0.1099], ["Ga", 0.3333, 0.6667, 0.1099], ["Ga", 0.3333, 0.1667, 0.1099], ["Ga", 0.5, 0.5, 0.1099], ["Ga", 0.6667, 0.8333, 0.1099], ["Ga", 0.5, 0.0, 0.1099], ["Ga", 0.6667, 0.3333, 0.1099], ["Ga", 0.8333, 0.6667, 0.1099], ["Ga", 0.8333, 0.1667, 0.1099], ["N", 0.1667, 0.6667, 0.1234], ["N", 0.3333, 1.0, 0.1234], ["N", 0.1667, 0.1667, 0.1234], ["N", 0.3333, 0.5, 0.1234], ["N", 0.5, 0.8333, 0.1234], ["N", 0.5, 0.3333, 0.1234], ["N", 0.6667, 0.6667, 0.1234], ["N", 0.8333, 1.0, 0.1234], ["N", 0.6667, 0.1667, 0.1234], ["N", 0.8333, 0.5, 0.1234], ["N", 0.0, 0.8333, 0.1234], ["N", 1.0, 0.3333, 0.1234], ["Ga", 0.1667, 0.6667, 0.1648], ["Ga", 0.3333, 1.0, 0.1648], ["Ga", 0.1667, 0.1667, 0.1648], ["Ga", 0.3333, 0.5, 0.1648], ["Ga", 0.5, 0.8333, 0.1648], ["Ga", 0.5, 0.3333, 0.1648], ["Ga", 0.6667, 0.6667, 0.1648], ["Ga", 0.8333, 1.0, 0.1648], ["Ga", 0.6667, 0.1667, 0.1648], ["Ga", 0.8333, 0.5, 0.1648], ["Ga", 0.0, 0.8333, 0.1648], ["Ga", 1.0, 0.3333, 0.1648], ["N", 0.0, 0.5, 0.1783], ["N", 0.1667, 0.8333, 0.1783], ["N", 0.0, 0.0, 0.1783], ["N", 0.1667, 0.3333, 0.1783], ["N", 0.3333, 0.6667, 0.1783], ["N", 0.3333, 0.1667, 0.1783], ["N", 0.5, 0.5, 0.1783], ["N", 0.6667, 0.8333, 0.1783], ["N", 0.5, 0.0, 0.1783], ["N", 0.6667, 0.3333, 0.1783], ["N", 0.8333, 0.6667, 0.1783], ["N", 0.8333, 0.1667, 0.1783], ["Ga", 0.0, 0.5, 0.2197], ["Ga", 0.1667, 0.8333, 0.2197], ["Ga", 0.0, 0.0, 0.2197], ["Ga", 0.1667, 0.3333, 0.2197], ["Ga", 0.3333, 0.6667, 0.2197], ["Ga", 0.3333, 0.1667, 0.2197], ["Ga", 0.5, 0.5, 0.2197], ["Ga", 0.6667, 0.8333, 0.2197], ["Ga", 0.5, 0.0, 0.2197], ["Ga", 0.6667, 0.3333, 0.2197], ["Ga", 0.8333, 0.6667, 0.2197], ["Ga", 0.8333, 0.1667, 0.2197], ["N", 0.1667, 0.6667, 0.2332], ["N", 0.3333, 1.0, 0.2332], ["N", 0.1667, 0.1667, 0.2332], ["N", 0.3333, 0.5, 0.2332], ["N", 0.5, 0.8333, 0.2332], ["N", 0.5, 0.3333, 0.2332], ["N", 0.6667, 0.6667, 0.2332], ["N", 0.8333, 1.0, 0.2332], ["N", 0.6667, 0.1667, 0.2332], ["N", 0.8333, 0.5, 0.2332], ["N", 0.0, 0.8333, 0.2332], ["N", 1.0, 0.3333, 0.2332], ["H", 0.3333, 1.0, 0.2548], ["H", 0.1667, 0.1667, 0.2548], ["H", 0.3333, 0.5, 0.2548], ["H", 0.5, 0.8333, 0.2548], ["H", 0.6667, 0.6667, 0.2548], ["H", 0.6667, 0.1667, 0.2548], ["H", 0.8333, 0.5, 0.2548], ["H", 0.0, 0.8333, 0.2548], ["H", 1.0, 0.3333, 0.2548], ["O", 0.3648, 0.5175, 0.7407], ["O", 0.1485, 0.816, 0.6309], ["Zr", 0.6734, 0.213, 0.818], ["O", 0.0661, 0.1522, 0.7917], ["N", 0.9807, 0.9958, 0.6831], ["Zr", 0.0155, 0.3938, 0.7108], ["Zr", 0.3174, 0.9495, 0.8373], ["O", 0.9939, 0.4942, 0.9633], ["O", 0.8273, 0.6961, 0.6323], ["O", 0.2952, 0.1182, 0.6329], ["Zr", 0.0182, 0.353, 0.9423], ["N", 0.4631, 0.1573, 0.8234], ["O", 0.5385, 0.505, 0.8564], ["O", 0.6748, 0.5051, 0.9103], ["Zr", 0.0041, 0.1773, 0.6581], ["Zr", 0.0496, 0.8606, 0.8837], ["Y", 0.31, 0.1495, 0.7863], ["Zr", 0.4835, 0.8342, 0.657], ["O", 0.838, 0.1747, 0.9607], ["O", 0.5104, 0.9909, 0.6317], ["N", 0.3093, 0.6546, 0.6369], ["O", 0.4748, 0.9235, 0.8488], ["N", 0.8817, 0.2353, 0.6855], ["O", 0.3365, 0.1727, 0.9592], ["O", 0.6686, 0.4772, 0.722], ["O", 0.9486, 0.315, 0.8035], ["Zr", 0.9413, 0.4549, 0.7746], ["O", 0.0557, 0.7786, 0.6827], ["Zr", 0.9355, 0.5796, 0.8403], ["O", 0.7044, 0.0555, 0.7948], ["O", 0.067, 0.2558, 0.8572], ["O", 0.5556, 0.1905, 0.6972], ["Zr", 0.8311, 0.3385, 0.6536], ["O", 0.0094, 0.3274, 0.7518], ["Zr", 0.1307, 0.9564, 0.6571], ["O", 0.9808, 0.9922, 0.6317], ["O", 0.1412, 0.761, 0.8548], ["O", 0.6746, 0.341, 0.9593], ["O", 0.1795, 0.5414, 0.6885], ["O", 0.8689, 0.6968, 0.8606], ["O", 0.9321, 0.5058, 0.6822], ["Zr", 0.1089, 0.0943, 0.7152], ["O", 0.0597, 0.7168, 0.9068], ["Zr", 0.3789, 0.5501, 0.9339], ["Y", 0.4617, 0.2494, 0.6639], ["Zr", 0.5233, 0.3491, 0.9341], ["O", 0.6976, 0.8604, 0.961], ["O", 0.231, 0.0338, 0.8619], ["O", 0.1618, 0.0066, 0.9144], ["O", 0.3558, 0.8199, 0.9038], ["Zr", 0.9094, 0.2522, 0.8788], ["O", 0.4979, 0.7337, 0.7882], ["O", 0.8592, 0.1954, 0.6306], ["Zr", 0.7669, 0.0134, 0.7121], ["Zr", 0.6489, 0.2858, 0.7356], ["O", 0.3489, 0.3368, 0.913], ["O", 0.2623, 0.0824, 0.6889], ["O", 0.3315, 0.845, 0.6806], ["Zr", 0.539, 0.8606, 0.8827], ["O", 0.758, 0.1801, 0.8527], ["O", 0.7637, 0.7086, 0.6919], ["O", 0.1817, 0.3406, 0.9609], ["O", 0.5162, 0.0238, 0.9605], ["Zr", 0.3029, 0.4849, 0.6661], ["Zr", 0.6806, 0.6569, 0.882], ["Y", 0.3174, 0.9519, 0.9346], ["Zr", 0.191, 0.6413, 0.8853], ["O", 0.473, 0.6681, 0.6806], ["O", 0.188, 0.9926, 0.7442], ["N", 0.6819, 0.0971, 0.7375], ["O", 0.213, 0.9285, 0.8002], ["O", 0.8334, 0.6754, 0.9625], ["O", 0.5169, 0.1812, 0.9137], ["O", 0.0059, 0.1837, 0.9154], ["Zr", 0.8967, 0.1478, 0.774], ["O", 0.2484, 0.5156, 0.8038], ["O", 0.6302, 0.7907, 0.6296], ["O", 0.4381, 0.4185, 0.6779], ["O", 0.4877, 0.485, 0.9602], ["O", 0.1783, 0.497, 0.9154], ["O", 0.7304, 0.3168, 0.7776], ["Zr", 0.1329, 0.3152, 0.8188], ["O", 0.7591, 0.4146, 0.8311], ["O", 0.8605, 0.3351, 0.915], ["O", 0.1379, 0.2781, 0.6965], ["N", 0.3572, 0.8475, 0.7553], ["Y", 0.8811, 0.569, 0.9348], ["O", 0.3157, 0.3101, 0.8199], ["Zr", 0.1418, 0.7987, 0.7658], ["O", 0.6344, 0.7822, 0.857], ["Y", 0.5521, 0.5949, 0.7141], ["O", 0.0076, 0.0341, 0.9604], ["O", 0.338, 0.6406, 0.8626], ["O", 0.993, 0.4979, 0.6318], ["Y", 0.4074, 0.2734, 0.8566], ["O", 0.0059, 0.6299, 0.7995], ["Zr", 0.1756, 0.1703, 0.9342], ["Zr", 0.6699, 0.1554, 0.9335], ["O", 0.3563, 0.6581, 0.9622], ["O", 0.9612, 0.7206, 0.744], ["O", 0.0028, 0.475, 0.8661], ["Zr", 0.7889, 0.8189, 0.6565], ["O", 0.4582, 0.1927, 0.7522], ["O", 0.657, 0.324, 0.6348], ["O", 0.1741, 0.8248, 0.9631], ["O", 0.8647, 0.8461, 0.9028], ["Y", 0.462, 0.6234, 0.8298], ["Zr", 0.3127, 0.6175, 0.7659], ["Zr", 0.8732, 0.6209, 0.7094], ["O", 0.8732, 0.4384, 0.7324], ["Y", 0.3724, 0.999, 0.7173], ["O", 0.5364, 0.6851, 0.908], ["Zr", 0.1384, 0.6683, 0.6612], ["Zr", 0.5651, 0.9163, 0.7642], ["N", 0.7049, 0.0267, 0.9067], ["Zr", 0.8309, 0.9661, 0.9325], ["O", 0.6936, 0.9353, 0.6739], ["O", 0.9349, 0.0574, 0.739], ["O", 0.1257, 0.6028, 0.7539], ["O", 0.6345, 0.8314, 0.7339], ["N", 0.1733, 0.3265, 0.6366]]}, "definitions": "The barrier for holes is the channel's valence edge less the insulator's, and that for electrons is the insulator's conduction edge less the channel's. By our own rule, the glass's valence edge passes over one filled level for every 20 anions, which in oxides usually puts it 0.2 to 0.7 eV under the highest, and with nitrogen can put it further. Its conduction edge passes over up to as many empty levels that are spread over fewer than ten atoms.", "run_times": ["r²SCAN and HSE06 on the channel's crystal (4 atoms): 11 s on 16 vCPUs (Intel Xeon).", "melt, quench and vibrations of the glass with PET-MAD, 6 runs (98 atoms): 2,125 to 4,148 s each on 4 vCPUs (AMD EPYC).", "r²SCAN relaxation of the glass in the DFT code, 6 runs (98 atoms): 139 to 574 s each on 16 vCPUs (Intel Xeon).", "levels of the glass in the DFT code, once with HSE06 and twice with dielectric-dependent PBE0, 6 runs (98 atoms): 274 to 1,052 s each on 16 vCPUs (Intel Xeon).", "melt and quench of the insulator on the channel with PET-MAD, 10 runs (289 atoms): 1,428 to 4,522 s each on 16 vCPUs (AMD EPYC).", "r²SCAN relaxation of the stack in the DFT code, 10 runs (379 atoms): 509 to 1,255 s each on 16 vCPUs (Intel Xeon)."]}